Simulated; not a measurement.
{"formula": "Hf2Ni2Sb", "space_group": "P4/mbm", "property": "electric field gradients and quadrupole couplings", "method": {"name": "r²SCAN", "program": "our DFT code", "known_error": "In our tests on 74 crystals, 83 quadrupole couplings of various elements lay typically 10% from the measured ones, and within 25% four times in five, though small ones can be far off."}, "notes": ["The gradients are for atoms at rest. Vzz is the tensor's principal value of largest size. A coupling is the size of eQVzz/h, for the isotope's tabulated quadrupole moment Q (Stone, IAEA, INDC(NDS)-0833, 2021).", "Spin–orbit coupling is left out, which can move the gradients at and beside Hf and Sb. In our tests it moved some heavy elements' by next to nothing, and Bi's in Bi₂Se₃ by over half.", "The gradient at Ni is less sure than the known error says. In our repeats of gradients over 0.3 × 10²¹ V/m² that passed our other checks, our DFT code's and VASP's sizes differed by over a quarter at 17 of 48 sites of Ni and 12 of 44 of Ir, against 4% of all others."], "caution": "Some of these results are doubtful; see the notes after them.", "structure": {"cell": {"a": 6.754, "c": 3.671}, "sites": [["Hf", "4g", 0.1655, 0.6655, 0], ["Ni", "4h", 0.3736, 0.8736, 0.5], ["Sb", "2b", 0, 0, 0.5]], "relaxed_in": "r²SCAN", "starting_structure": "a calculated one from the Open Quantum Materials Database"}, "values": {"sites": {"Hf": {"Vzz_1e21_V_per_m2": -25.3, "asymmetry": 0.71, "isotope": "177Hf", "quadrupole_coupling_size_MHz": 2059, "highest_NQR_line_MHz": 417}, "Ni": {"Vzz_1e21_V_per_m2": 2.78, "asymmetry": 0.8, "isotope": "61Ni", "quadrupole_coupling_size_MHz": 10.9, "highest_NQR_line_MHz": 5.99}, "Sb": {"Vzz_1e21_V_per_m2": -9.09, "asymmetry": 0.0, "Vzz_axis": "along c", "isotope": "121Sb", "quadrupole_coupling_size_MHz": 119, "highest_NQR_line_MHz": 35.8}}}, "ground_state": {"method": "r²SCAN", "program": "our DFT code", "energy_above_hull_meV_per_atom": 21, "magnetic_order": "none"}, "notes_on_the_results": {"notes": ["By Löwdin's projections, Sb's p orbital along the axis of Vzz holds 1.28 electrons, and the two across it 1.23 each on average. These counts move charge from anions to cations, so they compare only between sites with like neighbours, and to about 0.03 electron. In our tests an imbalance of under 0.2 electron followed the gradient poorly.", "At Hf and Ni, a coarser mesh of k-points may change the gradient by up to a quarter, or by 0.04 × 10²¹ V/m² where it is small.", "Where the asymmetry is near 1, Vzz's sign and axis say little."]}, "run_times": {"this_property": ["Our DFT code, r²SCAN single point with electric field gradients (10 atoms, 2,352 k-points): 15 s on 16 vCPUs (AMD EPYC).", "Our DFT code, r²SCAN single point with electric field gradients (10 atoms, 1,078 k-points): 28 s on 4 vCPUs (AMD EPYC).", "Our DFT code, r²SCAN single point (10 atoms, 512 k-points): 56 s on 4 vCPUs (Intel Xeon).", "Together these used 9.6 vCPU-minutes."]}}